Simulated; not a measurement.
{"formula": "SrAc2Se4", "space_group": "I-42d", "property": "orbital make-up of the electronic states", "method": {"name": "r²SCAN+rVV10, with Löwdin's projections of the states", "program": "our DFT code", "known_error": "In our tests on 61 crystals, our DFT code and VASP agreed within 0.05 eV on a centre and 1 point on a share nine times in ten, but another choice of orbitals often changes a share by 10 to 60% of itself, and typically moves a centre by 0.1 eV, or by 0.3 for an early metal's d and 0.7 for a metal's p."}, "notes": ["Our DFT code projects the states on free atoms' orbitals, made orthogonal by Löwdin's method, and our own script averages over energy, so counts and shares are approximate.", "A shell's centre is the mean energy of the middle 80% of its filled states, over all its element's atoms, and its marks are the means around their 10% and 90% points. Its count includes its share of the bonds, so a formally empty shell has one too.", "Energies are from the valence-band top, and states are counted down to −12 eV, or −17 for Ac 6d and Se 4p. A shell may have gaps between its marks, so its centre is a mean and needn't be a level. Weight in a distant band can pull a mark far out, and the centre too.", "The shares of the highest filled and the lowest empty state are means over any states that are degenerate with them. Those within 0.3 eV can differ, since a flatter band nearby can outweigh that state.", "The rest of the states lies in shells that aren't named, such as most elements' outer s, or in no orbital, as between the atoms. Most metals' empty p shells aren't projected on, so their neighbours' counts and shares take in part of that weight.", "The empty d shell of Sr is projected on for the shares, and not for the counts.", "The d shells of Sr and Ac are wide enough to take in part of the neighbours' states, so their weight in the filled states can be too high.", "The f shell of Ac is empty in the free atom, so its count is mixed in from other states, and its weight in the filled states depends much on the projection.", "r²SCAN puts the empty f levels of Ac too low, so their share of the lowest empty states can be too high.", "These states are calculated without spin–orbit coupling, which would split Se 4p.", "The remaining notes are on the crystal's structure and ground state.", "The gap in r²SCAN+rVV10 is typically 20 to 30% too narrow, by our tests.", "With spin–orbit coupling a gap in r²SCAN+rVV10 is usually too narrow, so it needn't be nearer the real one than the gap without."], "structure": {"cell": {"a": 9.33, "c": 9.34}, "sites": [["Sr", "4a", 0, 0, 0], ["Ac", "8d", 0.3705, 0.25, 0.125], ["Se", "16e", 0.0748, 0.1761, 0.3021]], "relaxed_in": "r²SCAN+rVV10", "starting_structure": "a calculated one from the Alexandria database"}, "values": {"filled_shells": {"Ac 6d": {"electrons_per_atom": 1.9, "centre_eV": null, "lower_mark_eV": null, "upper_mark_eV": -0.8}, "Ac 5f": {"electrons_per_atom": 0.5, "centre_eV": -2.59, "lower_mark_eV": -11.4, "upper_mark_eV": -0.4}, "Se 4p": {"electrons_per_atom": 4.8, "centre_eV": -1.67, "lower_mark_eV": -3.0, "upper_mark_eV": -0.5}}, "shares_within_0.3_eV_of_the_valence_band_top_percent": {"Se 4p": 85, "Ac 5f": 5, "Ac 6d": 4, "Sr 4d": 3, "the rest": 3}, "shares_within_0.3_eV_of_the_conduction_band_bottom_percent": {"Ac 6d": 67, "Sr 4d": 13, "Ac 5f": 8, "Se 4p": 7, "the rest": 6}, "shares_of_the_highest_filled_state_percent": {"Se 4p": 88, "Ac 5f": 5, "Sr 4d": 3, "Ac 6d": 3, "the rest": 3}, "shares_of_the_lowest_empty_state_percent": {"Ac 6d": 72, "Sr 4d": 12, "Se 4p": 6, "Ac 5f": 5, "the rest": 5}}, "ground_state": {"method": "r²SCAN+rVV10", "program": "our DFT code", "energy_above_hull_meV_per_atom": 0, "magnetic_order": "none"}, "notes_on_the_results": {"notes": ["Part of Ac 6d lies far down, among the s bands, which pull its lower mark down to −11.8 eV, and can pull its centre too, which comes out at −3.36 eV, so neither is given as a value."]}, "run_times": {"this_property": ["Our DFT code, r²SCAN+rVV10 single point with density of states, 2 runs (14 atoms, 4×4×4 k-mesh, 9×9×9 k-mesh for the density of states): 91 s to 2.4 min each on 16 vCPUs (Intel Xeon).", "Of these, the runs added for the analysis of the shells (methods run: r²SCAN+rVV10) used 24 vCPU-minutes.", "Of these, the runs added for the analysis of the band edges (methods run: r²SCAN+rVV10) used 39 vCPU-minutes.", "A calculation may also rest on runs that weren't added for it."]}}